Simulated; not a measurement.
{"formula": "W2FeB2", "space_group": "P4/mbm", "property": "surface energy and work function", "of": {"face": "(1 0 0)", "terminations": ["Fe, with B at 0.65 Å beneath it as cut", "B, with W at 0.38 Å beneath it as cut"]}, "method": {"name": "r²SCAN on a slab", "program": "dft", "known_error": "In our r²SCAN tests on four faces of Fe and Ni, work functions were 0.25 to 1.0 eV too low, and Fe's mean surface energy matched measurement; other magnets' are untested."}, "notes": ["The slab was started in the crystal's magnetic order, and no other was tried at the face.", "The surface stress is rough: in our test on one face of a metal, it went from 0.8 to 1.9 N/m with the mesh and the thickness.", "The moments are sizes, for each element's outermost atoms, however deep those lie. Each is within a sphere whose radius is about 0.4 of its atom's shortest bond, so a change in that bond at the face changes the value by that alone.", "The slab's two sides differ, so its energy and stress are their means, and any pair of numbers is in the order of the terminations.", "The slab is bare and stoichiometric. A learned potential (PET-OMat) chose its cut and starting positions, from which r²SCAN relaxed it, with its middle held. A reconstruction may have been missed, and no other thickness was tried.", "The values leave out spin–orbit coupling.", "The remaining notes are on the crystal's structure and ground state.", "r²SCAN can give a metal moments that are too large, or that the real one lacks, and can choose the wrong order."], "values": {"mean_surface_energy_J_per_m2": 3.31, "work_function_eV": [4.24, 4.82], "mean_tensile_surface_stress_averaged_over_directions_N_per_m": 3.2, "outer_atoms_move_out_from_slab_middle_A": [{"Fe": -0.06}, {"B": -0.19}], "moment_within_spheres_of_topmost_atoms_μB": [{"Fe": 2.94}, {"Fe": 2.17}], "their_moment_within_spheres_in_the_crystal_μB": [{"Fe": 2.39}, {"Fe": 2.39}]}, "structure": {"cell": {"a": 5.785, "c": 3.143}, "sites": [["W", "4g", 0.1781, 0.6781, 0], ["Fe", "2b", 0, 0, 0.5], ["B", "4h", 0.3883, 0.8883, 0.5]], "relaxed_in": "r²SCAN", "starting_structure": "a calculated one from the Materials Project", "slab": {"atoms": 40, "thickness_A": 11.6, "surface_cell": {"a": 5.78, "b": 6.29, "gamma": 90.0}}}, "ground_state": {"method": "r²SCAN", "program": "dft", "energy_above_hull_meV_per_atom": 0, "magnetic_order": "antiferromagnetic"}, "notes_on_the_results": {"notes": ["The cut breaks 22.0 W–B (2.33 Å), 22.0 W–Fe (2.65 Å), 16.5 W–W (2.91 to 3.01 Å), 11.0 Fe–B (2.34 Å) and 5.5 B–B (1.83 Å) bonds per nm², for the two new faces together.", "Another cut of this face gives 3.35 J/m²."]}, "run_times": {"this_property": ["The learned potential PET-OMat, first guess at the structure, which DFT may not use (20 atoms): 8 s on 4 vCPUs (AMD EPYC).", "The learned potential PET-OMat, screening and relaxations of candidate slabs, 4 runs: from 45 s (at most 96 atoms, 1 face) to 3.0 min (at most 140 atoms, 5 faces) on 16 vCPUs (AMD EPYC), summing to 7.9 min.", "r²SCAN relaxation in a fixed cell, 5 runs (spin-polarised, cell with vacuum, 6 steps): from 2.1 min (40 atoms, 42 k-points) to 6.3 min (80 atoms, 25 k-points) on 16 vCPUs (AMD EPYC), summing to 19 min.", "r²SCAN single point, 9 runs (spin-polarised): from 48 s (20 atoms, 1,080 k-points) to 5.4 min (80 atoms, 49 k-points, cell with vacuum) on 16 vCPUs (AMD EPYC), summing to 22 min.", "Together these used 13 vCPU-hours.", "These runs were for 5 cuts of its faces together."]}}